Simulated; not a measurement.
{"property": "migration barrier of a dopant or an impurity", "host": "ZrO2", "host_structure": "monoclinic", "guest": "Ti", "defect": "interstitial Ti", "charge": 2, "unpaired_electrons": 0, "choice_of_charge": "A rough first look in r²SCAN tried the charges +4, +3 and +2. This one was taken as the lowest of those over part of the gap. It needn't be the stable one at a given Fermi level.", "definition": "The highest point of the lowest path that was found on which the guest can travel without end in at least one direction, counted from the defect's lowest form (a form is a relaxed local minimum), at a fixed charge and spin. As for diffusion in equilibrium, the path needn't pass through that form, though a guest that starts there has to get out of it first. The guest may take a host atom's site while that atom stays beside it (within 3.3 Å for the lowest form, unless the path has a lower one, and about 4.7 Å on the way, or 0.3 Å more in the larger cell). It leaves out the energy to form the defect, and any trapping at others.", "method": "Plane-wave PAW DFT in our DFT code, on the host's r²SCAN lattice, with the supercell fixed and all atoms free. Forms were relaxed from many starts and joined by climbing-image elastic bands, in r²SCAN at 420 eV, in 96 sites with one mean-value k-point. The search then went on from its low forms and hops in 240 sites with the Γ point. In all it took 300 relaxations and 187 bands in r²SCAN. r²SCAN's barrier is from single points on the deciding structures, at 520 eV with one mean-value k-point. HSE06's adds to each of those the change from r²SCAN to HSE06 in the 96-site cell, where both relaxed the forms and the bands. HSE06 had no search of its own. The barrier has no spin polarisation. Single points at 420 eV, with the searches' k-points, then tested the lowest form and the highest saddle against r²SCAN's triplet and, if that lay under 2.5 eV above, against a start with opposite spins. Warnings about magnetism can come from those. A charged cell has a uniform background, and no correction, which would nearly cancel in a barrier. There is no zero-point, thermal, spin–orbit or added dispersion term.", "known_errors": "Against measured barriers of interstitials, r²SCAN missed 13 in covalent semiconductors, mostly silicon, by 0.11 eV on average (at worst 0.75 too low); 5 of H, Li and He in TiO₂, SnO₂ and In₂O₃ by 0.42 eV on average (at worst 1.15 too low); and 10 loosely measured ones, most in nitrides, by 0.43 eV on average (at worst 1.15 too low). HSE06 did about as well. None was of a halogen or in HfO₂, ZrO₂ or Al₂O₃, and a measured barrier can include trapping or be along a harder direction. The search can miss a lower form or path. A second one, with other random starts and twice the effort, moved 3 of 97 barriers by over 0.1 eV. VASP, on the same structures, came within 0.02 eV of 18 r²SCAN barriers of closed-shell defects in hosts with a gap, on average, and 0.11 at worst.", "doubts": ["Some of these results are doubtful; see the notes after them."], "migration_barrier_eV": {"r2SCAN": 2.6, "HSE06": 2.53}, "r2SCAN_barrier_is_for_travel": "along [1 0 1]", "directions": {"about": "These are r²SCAN's as relaxed, and those by extent count from form A. Directions and planes are in the conventional cell, and stand for their equivalents, which together may span more dimensions than one path does. All but the lowest had a lighter search, and so are upper bounds.", "r2SCAN_barriers_by_extent_of_travel_eV": {"along [1 0 1]": 2.61, "in all three dimensions": 2.84}}, "path": {"about": "Structures and energies here are r²SCAN's as relaxed, before the final single points, and energies count from form A. A letter stands for all of a form's copies by symmetry, and a hop may be taken either way. Up to five of the lowest forms are listed, with those on the path. Other atoms than those named may lie well off their sites.", "forms": {"A": {"r2SCAN_energy_eV": 0.0, "is": "Ti between the sites. Nearest to the guest are 4 O at 1.92 to 2.01 Å."}, "B": {"r2SCAN_energy_eV": 1.14, "is": "Ti 0.5 Å from a site of Zr, with a displaced Zr atom 2.5 Å from it. Nearest to the guest are 5 O at 1.92 to 2.33 Å."}, "C": {"r2SCAN_energy_eV": 1.24, "is": "Ti between the sites. Nearest to the guest are 6 O at 1.93 to 2.24 Å."}, "D": {"r2SCAN_energy_eV": 1.88, "is": "Ti between the sites. Nearest to the guest are 4 O at 1.93 to 2.08 Å and 1 O at 2.32 Å."}, "E": {"r2SCAN_energy_eV": 2.08, "is": "Ti between the sites. Nearest to the guest are 6 O at 1.97 to 2.31 Å."}}, "hops": [{"hop": 1, "between": ["B", "A"], "largest_moves": "Ti by 3.4 Å and Zr by 1.9 Å", "r2SCAN_energies_along_it_eV": [1.14, 1.29, 1.71, 2.61, 2.21, 1.77, 0.94, 0.31, 0.0], "is_the_highest": true, "its_moments_or_occupations_change_on_the_way": true}, {"hop": 2, "between": ["B", "E"], "largest_moves": "Ti by 2.1 Å", "r2SCAN_energies_along_it_eV": [1.14, 1.5, 2.02, 2.44, 2.25, 2.08]}, {"hop": 3, "between": ["A", "E"], "largest_moves": "Ti by 1.7 Å and Zr by 1.5 Å", "r2SCAN_energies_along_it_eV": [0.0, 0.19, 0.38, 0.93, 1.39, 1.88, 2.26, 2.08]}], "a_sequence_of_hops_that_repeats": [1, 2, 3], "at_the_highest_saddle": "Nearest to the guest are 5 O at 1.81 to 2.22 Å."}, "other_spins_with_energies_over_this_lowest_form": [{"unpaired_electrons": 2, "lowest_form_eV": {"r2SCAN": 0.16, "HSE06": 0.09}, "top_of_its_path_eV": {"r2SCAN": 2.53, "HSE06": 2.35}}], "r2SCAN_as_relaxed_by_sites_in_the_supercell_eV": {"96": 2.66, "240": 2.61, "96, for the larger cell's form and saddle": 2.66}, "structures": {"about": "The cells are the host's r²SCAN ones. The atoms are those within 4.5 Å of the guest, in Å from it, as r²SCAN relaxed them. The saddle needn't lie beside the lowest form.", "space_group": "P2_1/c (14)", "conventional_cell_ang": [[5.154, 0.0, 0.0], [0.0, 5.226, 0.0], [-0.872, 0.0, 5.259]], "supercell_ang": [[-3.41, 10.451, -10.518], [3.41, 10.451, 10.518], [14.59, 0.0, 5.259]], "lowest_form": ["Ti 0.00 0.00 0.00", "O -0.11 0.82 -1.73", "O 0.11 -0.82 1.73", "O 0.51 -1.74 -0.85", "O -0.51 1.74 0.85", "O 2.18 1.20 -0.09", "O -2.19 -1.21 0.09", "Zr 1.89 -0.25 -1.70", "Zr -1.89 0.25 1.70", "Zr -1.33 2.52 -1.11", "Zr 1.33 -2.53 1.11", "O 2.85 -1.30 0.09", "O -2.85 1.30 -0.09", "Zr 1.26 2.86 1.13", "Zr -1.26 -2.87 -1.13", "O 1.88 1.34 2.53", "O -1.89 -1.34 -2.53", "O 0.46 3.47 -0.83", "O -0.46 -3.47 0.83", "O -0.96 0.86 3.48", "O 0.96 -0.86 -3.48", "Zr 3.47 0.19 1.54", "Zr -3.47 -0.19 -1.54", "Zr -0.82 0.20 -3.76", "Zr 0.82 -0.21 3.76", "O 2.36 -1.37 2.74", "O -2.36 1.37 -2.74", "O 2.80 1.35 -2.76", "O -2.80 -1.35 2.76", "O 3.36 -1.42 -2.59", "O -3.36 1.42 2.59"], "highest_saddle": ["Ti 0.00 0.00 0.00", "O 0.93 -1.48 0.46", "O -1.34 1.22 -0.58", "O 1.10 1.27 1.10", "O 1.54 0.50 -1.22", "O -1.41 -1.53 -0.77", "Zr 0.26 -0.45 -2.54", "O -1.59 0.81 1.95", "Zr 2.67 -0.22 0.48", "Zr -0.63 2.67 0.87", "Zr -2.89 -0.19 0.37", "Zr -0.56 -2.90 0.87", "O -2.13 -1.69 1.78", "O 1.13 -2.22 -2.60", "O -0.96 0.96 -3.34", "O 0.15 -2.24 2.85", "Zr -0.99 -0.65 3.46", "O 0.74 0.46 3.72", "O -3.57 0.49 -1.53", "Zr -2.45 2.06 -2.26", "O 3.48 -1.74 -0.82", "O 3.13 -1.70 1.87", "O 0.64 3.98 0.09", "Zr 2.79 2.01 -2.20", "Zr 1.91 1.99 3.03", "O -1.74 3.62 -0.84", "O 1.05 3.07 -2.54", "O -1.25 -1.69 -3.60", "O 4.01 0.97 -0.63", "O 0.19 3.14 2.74", "O 3.53 0.88 2.05", "O 1.73 0.94 -3.83", "O 1.15 -3.99 1.18", "O -3.99 1.34 1.12", "O -1.22 -4.23 -0.61", "Zr -2.28 -3.14 -2.24"]}, "notes_on_the_results": {"doubts": ["If the spin changes on the way, to 2 unpaired electrons, the barrier in HSE06 could be as low as 2.35 eV. The crossing between the spins wasn't calculated."]}, "warnings_in_any_run_including_those_set_aside": {"cutoff_below_recommended": "The cutoff of 420 eV is below the recommended 500 eV.", "changed_orbitals": "An atom's p, d or f electrons moved to other orbitals or atoms between two SCF runs.", "neb_electronic_states": "The barrier may be based on energies from two different electronic states.", "neb_end_point": "The last end point is at least 1.421 eV higher than another geometry on the same side of the energy maximum, so the barrier from this end point is underestimated.", "changed_spin": "The magnetic moment of an atom or the cell changed by 0.8 Bohr magnetons between two SCF runs.", "barrier_in_doubt": "The path is highest at an end point, so it has no barrier, to the accuracy of force_tolerance.", "lost_moment": "An atom or the cell lost its initial magnetic moment."}, "run_times": ["a first look at one charge, with several r²SCAN relaxations side by side, in our DFT code (97 atoms): 595 s on 16 vCPUs (AMD EPYC).", "a stretch of the search, which is many r²SCAN relaxations and elastic bands, in our DFT code, 13 runs (97 to 241 atoms): 2,003 to 6,772 s each on 16 vCPUs (AMD EPYC).", "r²SCAN single point, in our DFT code, 6 runs (97 atoms): 14 to 33 s each on 16 vCPUs (AMD EPYC).", "r²SCAN single point, at the higher cutoff and on the finer mesh, in our DFT code, 8 runs (241 atoms): 64 to 220 s each on 16 vCPUs (AMD EPYC).", "relaxations in r²SCAN and then in HSE06, in our DFT code, 2 runs (97 atoms): 133 to 217 s each on 16 vCPUs (AMD EPYC).", "elastic bands in r²SCAN and then in HSE06, with their ends' relaxations, in our DFT code, 6 runs (97 atoms): 843 to 2,887 s each on 16 vCPUs (AMD EPYC).", "HSE06 single point, in our DFT code, 2 runs (97 atoms): 88 to 162 s each on 16 vCPUs (AMD EPYC).", "r²SCAN single points that test a closed shell against spin-polarised states, in our DFT code (241 atoms): 371 s on 16 vCPUs (AMD EPYC).", "r²SCAN and HSE06 single points that test a closed shell against spin-polarised states, in our DFT code, 2 runs (97 atoms): 557 to 615 s each on 16 vCPUs (AMD EPYC)."]}